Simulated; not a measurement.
{"formula": "CH7N9", "space_group": "P2_1/c", "property": "band gap", "method": {"name": "HSE06, without phonons or spin–orbit coupling, but for the values that name the coupling", "program": "dft", "known_error": "In our tests on crystals of molecules or rare-gas atoms, HSE06's gap was 2 to 4.6 eV narrower than our G₀W₀'s and 3.8 narrower than one measured band gap, though 0.3 above one edge of absorption."}, "notes": ["Coordinates of k are in the reciprocal axes of the conventional cell."], "structure": {"cell": {"a": 8.169, "b": 6.81, "c": 12.659, "beta": 118.65}, "sites": [["C", "4e", 0.0557, 0.0989, 0.3998], ["H", "4e", 0.0238, 0.1833, 0.6435], ["H", "4e", 0.133, 0.6821, 0.6872], ["H", "4e", 0.1899, 0.028, 0.0466], ["H", "4e", 0.2126, 0.5804, 0.2339], ["H", "4e", 0.2109, 0.6505, 0.9682], ["H", "4e", 0.266, 0.0178, 0.9479], ["H", "4e", 0.3148, 0.1566, 0.5376], ["N", "4e", 0.0853, 0.5935, 0.9085], ["N", "4e", 0.1077, 0.6716, 0.1809], ["N", "4e", 0.167, 0.0783, 0.9649], ["N", "4e", 0.1937, 0.2181, 0.473], ["N", "4e", 0.2707, 0.2311, 0.2505], ["N", "4e", 0.3258, 0.047, 0.2665], ["N", "4e", 0.402, 0.1614, 0.8355], ["N", "4e", 0.4615, 0.7198, 0.0954], ["N", "4e", 0.4916, 0.0398, 0.362]], "relaxed_in": "r²SCAN+rVV10", "starting_structure": "a measured one from the Crystallography Open Database"}, "values": {"band_gap_eV": 6.22, "gap_type": "direct", "valence_top_at": "zone-boundary point k = (0.5, 0, 0)", "conduction_bottom_at": "zone-boundary point k = (0.5, 0, 0)", "least_direct_gap_eV": 6.22, "band_gap_with_spin_orbit_eV": 6.22}, "ground_state": {"method": "r²SCAN+rVV10", "program": "dft", "energy_above_hull_meV_per_atom": 202, "band_gap_eV": 4.91, "magnetic_order": "none"}, "notes_on_the_results": {"notes": ["Spin–orbit coupling doesn't change the gap in r²SCAN on this structure, and so is taken not to change HSE06's.", "The remaining notes are on the crystal's structure and ground state.", "Its volume ends 5% smaller than in the measured structure from which it began. The calculation leaves out thermal and zero-point expansion."]}, "run_times": {"this_property": ["HSE06 single point with band energies (68 atoms, 12 k-points, bands at 1 k-point): 4.0 min on 16 vCPUs (AMD EPYC).", "r²SCAN single point, 2 runs (68 atoms): 13 s (18 k-points) and 21 s (60 k-points) on 16 vCPUs (AMD EPYC).", "r²SCAN single point with band energies, 2 runs (68 atoms, 18 k-points): 25 s (bands at 29 k-points) and 43 s (bands at 45 k-points) on 16 vCPUs.", "r²SCAN+SOC single point with band energies (68 atoms, 18 k-points, with a search for the band edges): 54 min on 16 vCPUs (AMD EPYC).", "Together these used 16 vCPU-hours.", "Of these, the runs added for a study of the band edges with spin–orbit coupling used 15 vCPU-hours."]}}